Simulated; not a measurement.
{"formula": "BaLaB12", "space_group": "P4/mmm", "property": "plasma frequency and Fermi velocity", "method": {"name": "r²SCAN", "program": "The DFT code and BoltzTraP2 26.3.1", "known_error": "In our tests on 28 metals, its plasma frequencies missed the measured ones by 13% in the median and were mostly too high, most of all in the magnets Fe and FeSn, at 1.7 and 2.6 times the measured."}, "notes": ["BoltzTraP2 interpolated the bands from 354 irreducible k-points. The sums over the Fermi surface are at 300 K, without spin–orbit coupling. The plasma frequency is Drude's, unscreened. All electrons are taken to have one mean free path λ, which isn't calculated. Correlations that make electrons heavier are left out."], "structure": {"cell": {"a": 4.203, "c": 8.418}, "sites": [["Ba", "1a", 0, 0, 0], ["La", "1b", 0, 0, 0.5], ["B", "2h", 0.5, 0.5, 0.1036], ["B", "2h", 0.5, 0.5, 0.4008], ["B", "8t", 0.2023, 0.5, 0.2538]], "relaxed_in": "r²SCAN", "starting_structure": "a calculated one from the Materials Project"}, "values": {"plasma_frequency_eV": 4.1, "rms_fermi_velocity_1e5_m_per_s": 9.22, "resistivity_times_mean_free_path_1e-16_ohm_m2": 27.3, "lowest_plasma_frequency_eV": 3.61, "highest_plasma_frequency_eV": 4.33, "resistivity_times_mean_free_path_along_best_axis_1e-16_ohm_m2": 24.7, "resistivity_times_mean_free_path_along_worst_axis_1e-16_ohm_m2": 34.6}, "ground_state": {"method": "r²SCAN", "program": "dft", "energy_above_hull_meV_per_atom": 0, "magnetic_order": "none"}, "notes_on_the_results": {"notes": ["The plasma frequency is 4.33 eV in the ab plane and 3.61 along c, with a root mean square of 4.10. On their own k-mesh, these sums have 0.080 states per eV and atom at the Fermi level.", "The resistivity times λ is 24.7 × 10⁻¹⁶ Ω m² in the ab plane and 34.6 along c, with a harmonic mean of 27.3."]}, "run_times": {"this_property": ["r²SCAN single point with band energies (14 atoms, 294 k-points, bands at 60 k-points): 12 s on 4 vCPUs (AMD EPYC).", "r²SCAN single point with band energies, 4 runs (14 atoms, 294 k-points): from 8 s (bands at 140 k-points) to 11 s (bands at 320 k-points) on 16 vCPUs (AMD EPYC), summing to 40 s.", "BoltzTraP2, band interpolation and Boltzmann transport, 3 runs (14 atoms, 2 bands): from 5 s (60 irreducible k-points) to 6 s (140 irreducible k-points) on 4 vCPUs (AMD EPYC), summing to 16 s.", "Together these used 13 vCPU-minutes."]}}